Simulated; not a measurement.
{"formula": "CuGaTe2", "space_group": "I-42d", "property": "the elastic constants, and the bulk, shear and Young's moduli", "method": {"name": "small strains, starting from the crystal as relaxed in revPBE", "program": "our DFT code", "run_in": "revPBE", "as_run": ["Our DFT code strained the relaxed crystal, in revPBE."], "in_general": "The cell is strained slightly along each independent direction, its atoms are relaxed, and the elastic constants are read from the stresses, in the ground state's own method and magnetic order. The moduli are Hill's means for a dense polycrystal at 0 K. They say how a perfect crystal gives at first, and nothing of when it yields or breaks. Our DFT code, VASP or ABINIT gives the forces and stresses, and our own scripts fit the constants to them. Outside our DFT code they also relax the atoms, and they correct VASP's stress for its cutoff."}, "notes": ["Our DFT code strained the relaxed crystal, in revPBE."], "structure": {"cell": {"a": 6.151, "c": 12.278}, "sites": [["Cu", "4a", 0, 0, 0], ["Ga", "4b", 0, 0, 0.5], ["Te", "8d", 0.2378, 0.25, 0.125]], "relaxed_in": "revPBE", "starting_structure": "a calculated one from the Materials Project"}, "values": {"bulk_modulus_in_GPa": 43, "shear_modulus_in_GPa": 24, "Young's_modulus_in_GPa": 60}, "notes_on_the_results": {"notes": ["Elastic constants in GPa (atoms relaxed under strains of about 1%, x along a and y in the plane of a and b): C₁₁ = 63.9, C₁₂ = 32.8, C₁₃ = 32.5, C₃₃ = 63.6, C₄₄ = 31.3, C₆₆ = 31.7.", "A polycrystal, by Hill's mean: bulk modulus 43.0 GPa, shear modulus 23.7 GPa, Young's modulus 60.1 GPa, Poisson's ratio 0.27."]}, "run_times": {"this_calculation": ["Our DFT code, revPBE relaxation in a fixed cell for the elastic constants, 4 runs (8 atoms, 11×11×11 k-mesh): from 82 s to 4.8 min (both of those: 5 steps) on 16 vCPUs, summing to 9.1 min."]}}